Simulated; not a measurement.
{"formula": "NaTl2NpCl6", "space_group": "C2/m", "property": "magnetic ordering temperature, exchange couplings and magnons", "method": {"name": "r²SCAN+U (U = 1 eV on Np) fit to collinear orders' energies, with a classical Monte Carlo", "program": "The DFT code and UppASD 6.0.2", "known_error": "Our tests had too few crystals with such spins to give its error."}, "notes": ["These values belong to the calculated collinear order, which may well not be the real one, and another order would have others.", "The couplings are from the energies of collinear orders, with the relaxed crystal held. 14 runs were made, in cells of up to 40 atoms. The k-meshes have 9 to 18 points.", "The Curie–Weiss temperature is much rougher than an ordering temperature, and can have the wrong sign where couplings compete.", "With the same couplings, quantum spins S would have mean-field and Curie–Weiss temperatures (S + 1)/S times as large as these classical ones.", "With a U the couplings and magnons may still be too strong. Classical spins order too low, which can hide that in the temperature.", "The remaining notes are on the crystal's structure and ground state.", "The ground state's moments on neptunium are the spins alone, without the orbital moments that spin–orbit coupling brings. The real moments on neptunium, and their order, may be quite different, or they may vanish.", "With spin–orbit coupling a gap in r²SCAN+U is usually too narrow, so it needn't be nearer the real one than the gap without.", "r²SCAN+U can choose the wrong magnetic order, or give one to a crystal that really has none."], "caution": "Some of these results are doubtful; see the notes after them.", "structure": {"cell": {"a": 12.957, "b": 7.486, "c": 7.683, "beta": 125.15}, "sites": [["Na", "2a", 0, 0, 0], ["Tl", "4i", 0.2566, 0, 0.7821], ["Np", "2d", 0, 0.5, 0.5], ["Cl", "4i", 0.2507, 0, 0.3515], ["Cl", "8j", 0.0608, 0.2502, 0.808]], "relaxed_in": "r²SCAN+U (U = 1 eV on Np)", "starting_structure": "a calculated one from the Alexandria database"}, "values": {"curie_temperature_K": null}, "ground_state": {"method": "r²SCAN+U", "program": "dft", "energy_above_hull_meV_per_atom": 38, "magnetic_order": "ferromagnetic", "kind_of_order_is_decided_in_this_method": false}, "notes_on_the_results": {"notes": ["Because of the f moments of Np, none of the figures below is given as a value.", "They are fitted to E = −Σ J e·e over pairs of unit vectors, so a positive J favours parallel spins. There are 4 couplings, out to 7.7 Å, which take in those of longer bonds. The fit misses the energies by 0.00 meV per spin, where those energies span 0.07 meV per spin. The spins are Np 4.0 μB, by the orders' net moments. Spin–orbit coupling is left out, and the functional describes the f moments of Np badly, so what follows may be far from the truth.", "The chief couplings in meV, each with the first atom's number of such neighbours: Np–Np −0.01 (2 at 7.48 Å), +0.01 (4 at 7.48 Å), +0.01 (4 at 7.60 Å), 0.00 (2 at 7.68 Å).", "All of one atom's couplings add up to: Np +0.06 meV.", "In the model this order is stable against every small turn, so no spiral, canting or other order lies lower.", "In a classical Monte Carlo (UppASD) it orders at 0.17 K, against 0.25 K in mean field. The Curie–Weiss temperature is +0.25 K for these classical spins.", "Magnons, by UppASD's linear spin-wave theory without anisotropy: their band is 0.07 meV wide, and the long waves' energy doesn't go as the square of their wavevector, so no stiffness is given for them.", "The remaining notes are on the crystal's structure and ground state.", "The magnetic order is undecided, since the lowest states are too close to rank with confidence. The spins lie 7.5 Å or more apart and hardly couple, so they would be paramagnetic at all but the lowest temperatures."]}, "run_times": {"this_property": ["r²SCAN+U single point, 8 runs (spin-polarised): from 24 s (20 atoms, 18 k-points) to 71 s (40 atoms, 9 k-points) on 16 vCPUs (Intel Xeon), summing to 5.7 min.", "r²SCAN+U single point, 6 runs (20 atoms, 18 k-points, spin-polarised): 37 s to 1.9 min each on 4 vCPUs (Intel Xeon), summing to 6.9 min.", "UppASD, classical Heisenberg Monte Carlo temperature scan with the model's ground state and spin waves (1 spin and 6 couplings per cell, supercells of some thousands of spins): 20 s on 16 vCPUs (AMD EPYC).", "Together these used 2.1 vCPU-hours."]}}